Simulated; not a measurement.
{"formula": "CuFeF5", "space_group": "P-1", "property": "electric field gradients and quadrupole couplings", "method": {"name": "r²SCAN+U (U = 3 eV on Cu and 2.5 eV on Fe)", "program": "dft", "known_error": "In our tests on 74 crystals, none a known magnet or with a U, 83 quadrupole couplings lay typically 10% from the measured ones, but small ones can be far off, and in four salts with nearly degenerate d orbitals Fe's Mössbauer splittings were mostly 1.6 to 3 times too large."}, "notes": ["The gradients are for atoms at rest. Vzz is the tensor's principal value of largest size. A coupling is the size of eQVzz/h, for the isotope's tabulated quadrupole moment Q (Stone, IAEA, INDC(NDS)-0833, 2021). A site's number counts its element's sites in the structure's order.", "The gradients are those of the magnetic state, whose order, uneven filling of the orbitals or slight distortion can give a site a gradient or an asymmetry that the structure's symmetry forbids. Where it makes a site's atoms differ, the largest is given. An NQR line leaves out the hyperfine field of that order, which would split it.", "The remaining notes are on the crystal's structure and ground state.", "In our tests on five chlorides and bromides, the gap in r²SCAN with a U was up to 1.5 eV too narrow. We have tested no fluoride, whose gap may be several eV too narrow.", "r²SCAN+U can choose the wrong magnetic order, or give one to a crystal that really has none.", "Where Cu is beyond divalent, the gap and the moments can be false: r²SCAN with a U gave both to LaCuO₃, whose films are paramagnetic metals (Wang et al., arXiv:2504.07369, 2025)."], "caution": "The crystal's structure or ground state is in some doubt; see the notes after the results.", "structure": {"cell": {"a": 3.833, "b": 4.948, "c": 5.222, "alpha": 93.35, "beta": 104.86, "gamma": 108.2}, "sites": [["Cu", "1a", 0, 0, 0], ["Fe", "1g", 0, 0.5, 0.5], ["F", "1h", 0.5, 0.5, 0.5], ["F", "2i", 0.063, 0.8185, 0.3033], ["F", "2i", 0.221, 0.7636, 0.8364]], "relaxed_in": "r²SCAN+U (U = 3 eV on Cu and 2.5 eV on Fe)", "starting_structure": "a calculated one, made by putting other elements into a structure from the Materials Project or the Crystallography Open Database and relaxing it with the learned potential PET-OMat"}, "values": {"sites": {"Cu": {"Vzz_1e21_V_per_m2": -17.0, "asymmetry": 0.07, "Vzz_axis": "at 90° to its shortest bond (to F)", "isotope": "63Cu", "quadrupole_coupling_size_MHz": 90.3, "highest_NQR_line_MHz": 45.2}, "Fe": {"Vzz_1e21_V_per_m2": -1.06, "asymmetry": 0.74}, "F1": {"Vzz_1e21_V_per_m2": 12.1, "asymmetry": 0.17}, "F2": {"Vzz_1e21_V_per_m2": 14.3, "asymmetry": 0.17}, "F3": {"Vzz_1e21_V_per_m2": 10.3, "asymmetry": 0.69}}}, "ground_state": {"method": "r²SCAN+U", "program": "dft", "energy_above_hull_meV_per_atom": 30, "magnetic_order": "antiferromagnetic"}, "notes_on_the_results": {"notes": ["By Löwdin's projections, Cu's d orbitals hold 9.15 electrons, and dxy + dx²−y² − (dxz + dyz)/2 − dz² is −0.76, with z along the axis of Vzz. These counts move charge from anions to cations, so they compare only between sites with like neighbours, and to about 0.03 electron. A positive imbalance makes Vzz more positive, but uneven p orbitals, which aren't counted, often outweigh it.", "The remaining notes are on the crystal's structure and ground state.", "The electrons with a U may settle in several states, and this is the lowest that a search found in this cell."]}, "run_times": {"this_property": ["r²SCAN+U single point with electric field gradients (14 atoms, 240 k-points, spin-polarised): 31 s on 16 vCPUs (AMD EPYC).", "r²SCAN+U single point (14 atoms, 240 k-points, spin-polarised): 31 s on 16 vCPUs (AMD EPYC).", "Together these used 17 vCPU-minutes."]}}